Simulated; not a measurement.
{"formula": "LuFeC2", "space_group": "Amm2", "property": "optical response and colour of a metal", "method": {"name": "r²SCAN", "program": "dft", "known_error": "In our tests on 21 metals, its reflectance near 633 nm missed the measured one by 4 percentage points in the median, but by 19 to 28 in copper, TiN and AuAl₂, and in an earlier test by 38 in VN."}, "notes": ["The spectrum is that of independent particles, without local fields or spin–orbit coupling. The free electrons' damping isn't calculated, but taken as 0.1 eV. The transitions between bands are smeared by 0.1 eV, and their lifetimes, which would smooth peaks and dips, are left out.", "A reflectance is a flat surface's at normal incidence, and the colour is that of its mirror reflection in daylight. They and ε are means over polarisations. The film is free-standing and has that mean ε, and the sunlight is AM1.5G. The sphere is far smaller than the wavelength, and a value for a range is a mean over photon energy.", "These are the figures of the magnetic order that is given, and can change much with that order. The plasma energy and colour can be far off if the moments are false.", "The lowest plasmon is taken as the first energy at which ε₁ rises through zero with an ε₂ under 2, or under 5 if that zero is sharp. The strongest peak of energy loss can lie far higher. Over 8 eV ε₁ often grazes zero, so the plasmon can be many eV wide, and another zero could have counted. Its energy hasn't been tested against measurement.", "The remaining notes are on the crystal's structure and ground state.", "r²SCAN puts the magnetic metals Cr, Fe and Co too low in energy beside many of their compounds, so one that has been made can seem unstable, most of all where that element is among its competing phases.", "r²SCAN can give a metal moments that are too large, or that the real one lacks, and can choose the wrong order."], "caution": "The crystal's structure or ground state is in some doubt; see the notes after the results.", "structure": {"cell": {"a": 3.462, "b": 4.506, "c": 5.921}, "sites": [["Lu", "2a", 0, 0, 0], ["Fe", "2b", 0.5, 0, 0.3989], ["C", "4e", 0.5, 0.1562, 0.7081]], "relaxed_in": "r²SCAN", "starting_structure": "a calculated one from the Materials Project"}, "values": {"unscreened_plasma_energy_of_free_electrons_eV": 3.38, "least_unscreened_plasma_energy_over_polarisations_eV": 2.58, "polarisation_of_plasmon_and_onset": "along a", "lowest_plasmon_eV": 17.97, "interband_onset_eV": null, "reflectance_percent": {"450 nm": 36, "550 nm": 40, "633 nm": 43, "650 nm": 44}, "permittivity_at_633_nm": {"ε1": 6.5, "ε2": 14}, "interband_ε2": {"0.5 eV": 20, "0.75 eV": 7.1, "1 eV": 6.6, "1.25 eV": 8.5, "1.5 eV": 11, "2 eV": 13, "3 eV": 11, "5 eV": 6.4}, "colour_CIELAB": {"L*": 70, "a*": 2, "b*": 5, "C*": 5}, "sunlight_absorbed_by_an_opaque_piece_percent": 57, "daylight_through_a_10_nm_film_percent": 35, "width_of_hyperbolic_range_eV": 0.0, "absorption_of_a_small_sphere_in_water_um2_per_um3": {"400 to 700 nm": 14, "700 to 1350 nm": 7.0}, "mean_interband_ε2_from_800_to_2500_nm": 9.2}, "ground_state": {"method": "r²SCAN", "program": "dft", "energy_above_hull_meV_per_atom": 48, "magnetic_order": "ferromagnetic", "kind_of_order_is_decided_in_this_method": false}, "notes_on_the_results": {"notes": ["The free electrons' plasma energy is 3.38 eV (4.2 along a, 3.2 along b and 2.6 along c). The plasmon is given for light polarised along a, where the crystal conducts best. That polarisation's ε₁ first rises through zero at 1.13 eV, but with an ε₂ of 6.5 that is too damped to count as a plasmon. The lowest zero that is sharp, or has little loss, is the plasmon at 17.97 eV.", "Up to 8 eV, the mean ε₂ of the transitions between bands has a local peak of 15 at 1.8 eV. For light polarised along a, the ε₂ of the transitions between bands is already over 1 at 0.3 eV, the lowest energy that is looked at, so no onset is given. A clear window, in which it stays under 1 just above the plasmon, is looked for only where the plasmon lies under 5 eV.", "At 633 nm, depending on the polarisation, it reflects 43% along a, 47% along b and 40% along c, a contrast of 7 points.", "Between 0.5 and 5 eV, a small sphere of it in water absorbs with its most prominent peak at 1.04 eV, where its cross-section for each volume is 9.1 μm² per μm³ and ε is −3.3 + 6.0i for the polarisation that absorbs most. By 5 eV that cross-section has risen further, to 45. The sphere's plasmon needs ε₁ near −3.5 and a small ε₂.", "From 6.42 eV to 8 eV, the highest that is looked at, ε₁ is negative for one polarisation and positive for another, and that is the widest of several such stretches. But to count as hyperbolic it has to be larger in size than ε₂ in both, and no such range is 0.05 eV wide. Within that stretch it comes nearest at 7.96 eV, where ε is 2.8 + 5.1i along a, 0.15 + 5.2i along b and −1.2 + 5.1i along c.", "The remaining notes are on the crystal's structure and ground state.", "The magnetic order is undecided, since the lowest states are too close to rank with confidence."]}, "run_times": {"this_property": ["r²SCAN single point with independent-particle optics (4 atoms, 5,184 k-points, 26 empty bands, spin-polarised): 66 min on 4 vCPUs (Intel Xeon 6975P-C)."]}}